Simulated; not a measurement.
{"formula": "VSiO(PO4)2", "space_group": "P4/ncc", "property": "vacancy", "of": {"defect": "V vacancy", "charge": 0}, "method": {"name": "r²SCAN+U (U = 1 eV on V) supercell, relaxed in a fixed cell", "program": "dft", "known_error": ""}, "notes": ["It is in an antiferromagnetic supercell of 104 atoms that repeats every 11.9 Å.", "With a U, the energy of elemental V has a shift that is fitted to measured formation enthalpies.", "In the compound the chemical potential of V is at most its element's, and wherever it is lower, the vacancy costs less by as much.", "Only the neutral defect was calculated, though in a crystal with a gap a charged one may cost less.", "The remaining notes are on the crystal's structure and ground state.", "r²SCAN+U can choose the wrong magnetic order, or give one to a crystal that really has none.", "A U can give moments to a compound with one d electron that really has none, as it does the metal SrVO₃, and VO₂, whose ions really pair."], "caution": "The crystal's structure or ground state is in some doubt; see the notes after the results.", "structure": {"origin_choice": 2, "cell": {"a": 8.739, "c": 8.151}, "sites": [["V", "4c", 0.25, 0.25, 0.1445], ["Si", "4b", 0.75, 0.25, 0], ["P", "8f", 0.0706, 0.9294, 0.25], ["O", "4c", 0.25, 0.25, 0.4489], ["O", "16g", 0.0886, 0.0963, 0.6902], ["O", "16g", 0.1094, 0.6905, 0.6115]], "relaxed_in": "r²SCAN+U (U = 1 eV on V)", "starting_structure": "a measured one from the Crystallography Open Database"}, "values": {"formation_energy_with_its_atom_put_in_its_element_eV": 11.63, "element_as": "V's fitted energy", "change_of_net_moment_muB": 1.0}, "ground_state": {"method": "r²SCAN+U", "program": "dft", "energy_above_hull_meV_per_atom": 6, "magnetic_order": "antiferromagnetic", "kind_of_order_is_decided_in_this_method": false}, "notes_on_the_results": {"notes": ["Relaxing moves the nearest atom, O, by 0.72 Å outwards. The distances that shorten by 0.4 Å or more, to under 3.6 Å, are 1 O–V from 2.48 to 1.85 Å, 1 O–V from 2.48 to 2.02 Å, 4 O–Si from 3.68 to 3.10 Å, 8 O–O from 3.65 to 3.09 Å and 1 O–O from 4.08 to 3.57 Å.", "The crystal's gap in r²SCAN+U is 2.61 eV, and the vacancy leaves 6.0 empty states in it, about 0.8 eV above the valence band, and 1.0 empty states in it, about 1.4 eV above the valence band, and 12.0 empty states in it, about 2.0 eV above the valence band. Its filled levels lie up to about 0.1 eV above the valence band.", "If V's charge in the crystal is +4, as was assumed, its vacancy leaves four holes. A U can hold them on single atoms, so relaxations were started with them on chosen atoms, and with none chosen. In the lowest, they go mainly to 1 V at 4.1 Å and 2 V at 6.4 Å from the empty site. The moment within those atoms' spheres is 0.0 μB, against 0.7 in the crystal. Of the four starts, one ended in that state. The start on 2 V at 4.1 Å and 2 V at 6.4 Å ended with them partly on 2 V at 6.4 Å, 0.37 eV higher. The start on 2 V at 6.4 Å and 2 V at 6.6 Å ended with them partly on 2 V at 6.4 Å, 0.37 eV higher. The start with none chosen ended with them partly on 2 V at 6.4 Å, 0.37 eV higher. No start put a lone hole on a single anion. Other placements may be lower.", "A learned potential (PET-OMat) gave DFT its first guess. It also pushed the atoms around this vacancy to look for other minima, and the lowest that it reached in that way led DFT to a higher form. Five further starting structures for DFT had a new bond or two between the vacancy's anions, or one anion moved into the empty site. Those gave no clearly lower form. Also relaxed: the same site from a pushed guess, 0.06 eV higher (its largest move is O's 1.65 Å, its shortest new contact is O–O at 1.34 Å and its highest filled level lies about 0.5 eV above the valence band); the same site from a starting structure with bonded anions, 0.43 eV higher (its largest move is O's 0.33 Å and its highest filled level lies about 0.4 eV above the valence band); the same site from a starting structure with an anion in the empty site, 1.35 eV higher (its largest move is O's 1.86 Å, its shortest new contact is O–O at 1.20 Å and its highest filled level lies about 0.6 eV above the valence band).", "The remaining notes are on the crystal's structure and ground state.", "The magnetic order is undecided, since the lowest states are too close to rank with confidence.", "The gap depends on the order: in r²SCAN+U and on the same k-points, another state, with a net moment of 1.0 μB per formula unit, has a gap that is 0.11 eV narrower."]}, "run_times": {"this_property": ["The learned potential PET-OMat, relaxations of a supercell with a vacancy (103 atoms, 1 defect position): 3.8 min on 16 vCPUs (AMD EPYC).", "r²SCAN+U relaxation in a fixed cell, 24 runs (2×2×2 k-mesh, spin-polarised): from 3.1 min (103 atoms, 14 steps) to 24 min (103 atoms, 44 steps) on 16 vCPUs, summing to 3.5 h.", "r²SCAN+U single point, 6 runs (spin-polarised): from 12 s (52 atoms, 16 k-points) to 1.8 min (103 atoms, 16 k-points) on 16 vCPUs, summing to 7.6 min.", "Together these used 60 vCPU-hours.", "Its runs, timed or not, include those on the perfect crystal, but not any shared ones behind its element's energy."]}}